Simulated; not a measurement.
{"formula": "Hf4Mn7Ge6", "space_group": "Im-3m", "property": "Bader charges", "method": {"name": "r²SCAN, with Bader's analysis of the density", "program": "our DFT code", "known_error": "In our tests on over 100 crystals, our DFT code's and VASP's mean charges of an element differed by 0.01 e in the median, and by about 0.3 e at most, in perchlorates, where our DFT code's match a calculation with all the electrons."}, "notes": ["Sites are numbered by element in the order of the structure's list, and are given only where an element's atoms differ by 0.05 e or more.", "A Bader charge is not an oxidation state: in a salt it's usually smaller, and in an alloy it also counts how the atoms share the space.", "Our own script averages the atoms' charges, and gives any maximum of the density on a bond between two like atoms of a non-metal or metalloid to those atoms.", "Electrons between the atoms, as in an electride, count as an atom's unless the density has a maximum there.", "The values leave out spin–orbit coupling.", "The remaining notes are on the crystal's structure and ground state.", "r²SCAN can give a metal moments that are too large, or that the real one lacks, and can choose the wrong order.", "r²SCAN's large moments on Mn made several metals' volumes over 5% too large in our tests."], "structure": {"cell": {"a": 8.077}, "sites": [["Hf", "8c", 0.25, 0.25, 0.25], ["Mn", "2a", 0, 0, 0], ["Mn", "12d", 0.25, 0, 0.5], ["Ge", "12e", 0.3108, 0, 0]], "relaxed_in": "r²SCAN", "starting_structure": "a calculated one from the Alexandria database"}, "values": {"mean_charges_e": {"Hf": 1.45, "Mn": 0.07, "Ge": -1.05}, "charges_of_unlike_sites_e": {"Mn1": 0.4, "Mn2": 0.01}, "mean_basin_volumes_Å3": {"Hf": 14.4, "Mn": 13.1, "Ge": 19.0}}, "ground_state": {"method": "r²SCAN", "program": "our DFT code", "energy_above_hull_meV_per_atom": 96, "magnetic_order": "ferrimagnetic"}, "run_times": {"this_property": ["Our DFT code, r²SCAN single point with Bader charges (17 atoms, 7×7×7 k-mesh, spin-polarised): 35 s on 16 vCPUs (AMD EPYC)."]}}